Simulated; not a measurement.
{"formula": "Cs3Ag2BiBr8", "space_group": "P-3m1", "property": "orbital make-up of the electronic states", "method": {"name": "r²SCAN+rVV10, with Löwdin's projections of the states", "program": "our DFT code", "known_error": "In our tests on 61 crystals, our DFT code and VASP agreed within 0.05 eV on a centre and 1 point on a share nine times in ten, but another choice of orbitals often changes a share by 10 to 60% of itself, and typically moves a centre by 0.1 eV, or by 0.3 for an early metal's d and 0.7 for a metal's p."}, "notes": ["Our DFT code projects the states on free atoms' orbitals, made orthogonal by Löwdin's method, and our own script averages over energy, so counts and shares are approximate.", "A shell's centre is the mean energy of the middle 80% of its filled states, over all its element's atoms, and its marks are the means around their 10% and 90% points. Its count includes its share of the bonds, so a formally empty shell has one too.", "Energies are from the valence-band top, and states are counted down to −12 eV, or −17 for Cs 5p, Bi 6s, Bi 6p and Br 4p. A shell may have gaps between its marks, so its centre is a mean and needn't be a level. Weight in a distant band can pull a mark far out, and the centre too.", "The shares of the highest filled and the lowest empty state are means over any states that are degenerate with them. Those within 0.3 eV can differ, since a flatter band nearby can outweigh that state.", "The rest of the states lies in shells that aren't named, such as most elements' outer s, or in no orbital, as between the atoms. Most metals' empty p shells aren't projected on, so their neighbours' counts and shares take in part of that weight.", "The empty d shell of Cs isn't projected on, so the other atoms' shares take in part of that weight.", "These states are calculated without spin–orbit coupling, which would split Bi 6p, Br 4p and Cs 5p.", "The remaining notes are on the crystal's structure and ground state.", "r²SCAN+rVV10 puts Cu's and Ag's filled d levels too high, so such a compound's gap is typically 1 to 2 eV too narrow, and can close.", "With spin–orbit coupling a gap in r²SCAN+rVV10 is usually too narrow, so it needn't be nearer the real one than the gap without."], "values": {"filled_shells": {"Cs 5p": {"electrons_per_atom": 6.0, "centre_eV": -7.41, "lower_mark_eV": -7.6, "upper_mark_eV": -7.3}, "Ag 4d": {"electrons_per_atom": 9.9, "centre_eV": -2.28, "lower_mark_eV": -3.4, "upper_mark_eV": -0.6}, "Bi 6s": {"electrons_per_atom": 2.0, "centre_eV": -10.02, "lower_mark_eV": -13.5, "upper_mark_eV": -3.1}, "Bi 6p": {"electrons_per_atom": 2.1, "centre_eV": null, "lower_mark_eV": null, "upper_mark_eV": -1.5}, "Br 4p": {"electrons_per_atom": 5.6, "centre_eV": -1.89, "lower_mark_eV": -3.9, "upper_mark_eV": -0.5}}, "shares_within_0.3_eV_of_the_valence_band_top_percent": {"Br 4p": 68, "Ag 4d": 25, "Bi 6s": 5, "the rest": 2}, "shares_within_0.3_eV_of_the_conduction_band_bottom_percent": {"Bi 6p": 51, "Br 4p": 19, "Ag 4d": 1, "the rest": 29}, "shares_of_the_highest_filled_state_percent": {"Br 4p": 66, "Ag 4d": 26, "Bi 6s": 7, "the rest": 1}, "shares_of_the_lowest_empty_state_percent": {"Bi 6p": 50, "Br 4p": 12, "the rest": 38}}, "structure": {"cell": {"a": 7.694, "c": 10.439}, "sites": [["Cs", "1a", 0, 0, 0], ["Cs", "2d", "1/3", "2/3", 0.3833], ["Ag", "2d", "1/3", "2/3", 0.8229], ["Bi", "1b", 0, 0, 0.5], ["Br", "2d", "1/3", "2/3", 0.0616], ["Br", "6i", 0.1672, 0.8328, 0.6692]], "relaxed_in": "r²SCAN+rVV10", "starting_structure": "a calculated one from the Alexandria database"}, "ground_state": {"method": "r²SCAN+rVV10", "program": "our DFT code", "energy_above_hull_meV_per_atom": 81, "magnetic_order": "none"}, "notes_on_the_results": {"notes": ["Part of Bi 6p lies far down, among the s bands, which pull its lower mark down to −13.5 eV, and can pull its centre too, which comes out at −4.74 eV, so neither is given as a value.", "The highest energy at which Cs 5p holds most of the states is −7.26 eV, and the next band begins 2.50 eV above that."]}, "run_times": {"this_property": ["Our DFT code, r²SCAN+rVV10 single point with density of states (14 atoms, 48 k-points, 486-point k-mesh for the density of states): 36 s on 16 vCPUs (Intel Xeon)."]}}